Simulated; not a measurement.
{"formula": "La2Cu15Ag2", "space_group": "R-3m", "property": "orbital make-up of the electronic states", "method": {"name": "r²SCAN, with Löwdin's projections of the states", "program": "our DFT code", "known_error": "In our tests on 61 crystals, our DFT code and VASP agreed within 0.05 eV on a centre and 1 point on a share nine times in ten, but another choice of orbitals often changes a share by 10 to 60% of itself, and typically moves a centre by 0.1 eV, or by 0.3 for an early metal's d and 0.7 for a metal's p."}, "notes": ["Our DFT code projects the states on free atoms' orbitals, made orthogonal by Löwdin's method, and our own script averages over energy, so counts and shares are approximate.", "A shell's centre is the mean energy of the middle 80% of its filled states, over all its element's atoms, and its marks are the means around their 10% and 90% points. Its count includes its share of the bonds, so a formally empty shell has one too.", "Energies are from the Fermi level, and states are counted down to −12 eV, or −17 for La 5d. A shell may have gaps between its marks, so its centre is a mean and needn't be a level. Weight in a distant band can pull a mark far out, and the centre too.", "Densities of states are of both spins, and are converged to about 5%, except beside narrow peaks and in dips. Those at the Fermi level are averaged over about 0.1 eV, so beside a steep edge they take in its tail.", "The d shell of La is wide enough to take in part of the neighbours' states, so its weight in the filled states and at the Fermi level can be too high.", "The f shell of La is empty in the free atom, so its count is mixed in from other states, and its weight in the filled states and at the Fermi level depends much on the projection."], "caution": "Some of these results are doubtful; see the notes after them.", "structure": {"cell": {"a": 8.707, "c": 12.688}, "sites": [["La", "6c", 0, 0, 0.3477], ["Cu", "9d", 0.5, 0, 0.5], ["Cu", "18f", 0.2954, 0, 0], ["Cu", "18h", 0.1665, 0.8335, 0.4896], ["Ag", "6c", 0, 0, 0.1029]], "relaxed_in": "r²SCAN", "starting_structure": "a calculated one from the Alexandria database"}, "values": {"filled_shells": {"La 5d": {"electrons_per_atom": 2.4, "centre_eV": -2.88, "lower_mark_eV": -5.7, "upper_mark_eV": -0.3}, "La 4f": {"electrons_per_atom": 0.2, "centre_eV": -2.4, "lower_mark_eV": -4.5, "upper_mark_eV": -0.3}, "Cu 3d": {"electrons_per_atom": 9.8, "centre_eV": -3.11, "lower_mark_eV": -4.3, "upper_mark_eV": -2.1}, "Ag 4d": {"electrons_per_atom": 9.8, "centre_eV": -5.49, "lower_mark_eV": -6.4, "upper_mark_eV": -3.2}}, "states_at_the_fermi_level_per_eV_per_atom": 0.53, "mean_states_per_eV_per_atom_in_ranges_from_the_fermi_level": {"−1.5 to 0 eV": 0.34, "−0.3 to 0 eV": 0.35, "0 to 0.3 eV": 0.55, "0 to 1.5 eV": 0.47}, "shares_at_the_fermi_level_percent": {"La 5d": 29, "Cu 3d": 21, "La 4f": 2, "Ag 4d": 1, "the rest": 47}, "states_at_the_fermi_level_per_eV_per_atom_of_its_element": {"La 5d": 1.46, "La 4f": 0.085, "Cu 3d": 0.14, "Ag 4d": 0.061}}, "ground_state": {"method": "r²SCAN", "program": "our DFT code", "energy_above_hull_meV_per_atom": 45, "magnetic_order": "none"}, "notes_on_the_results": {"notes": ["Within 1.5 eV of the Fermi level the density of states, per eV and atom and averaged over about 0.1 eV, is highest (0.57) at +0.25 eV. Within 1.5 eV of the Fermi level it is lowest (0.25) at −0.25 eV.", "The rest of the states lies in shells that aren't named, such as most elements' outer s, or in no orbital, as between the atoms. At the Fermi level it is so large that the named shells are a poor description. Most metals' empty p shells aren't projected on, so their neighbours' counts and shares take in part of that weight."]}, "run_times": {"this_property": ["Our DFT code, r²SCAN single point with density of states (19 atoms, 6×6×6 k-mesh, 10×10×10 k-mesh for the density of states): 2.2 min on 16 vCPUs (Intel Xeon)."]}}